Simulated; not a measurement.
{"formula": "Ta2O5", "space_group": "C2/c", "property": "point defect", "of": {"defect": "interstitial Cu"}, "method": {"name": "r²SCAN supercell at one k-point, searched from several starting structures in PBEsol, corrected for its size, and set against HSE06's band edges, with the energies of the states that are stable or nearly so from a larger supercell of 168 atoms", "program": "VASP 6.6.1, with our DFT code for the band edges and the permittivity, and pydefect 0.10.1 for the correction", "known_error": "Twenty-nine levels of Ti to Cu, nearly all in tetrahedral semiconductors, were 0.2 eV from measured ones on average, but both in gaps of over 3.5 eV were 0.8 too high; formation energies were 0.5 eV off for Schottky and Frenkel pairs, nearly all in halides, and a like calculation of neutral oxygen vacancies was 0.8 eV off; those tests had no larger supercell."}, "notes": ["Charges from +3 to −1 were calculated, in a supercell of 70 atoms whose images lie 9.7 Å apart. There, at one mean-value k-point, away from Γ, VASP relaxed 33 defect structures with PBEsol, and then, with r²SCAN, the best at each charge that the defect held. A relaxation stops, often at its first step in the second functional, once it is predicted to gain under 4 meV more in the first or 8 meV in the second, and that gain is counted. One that runs out of steps may have up to 50 meV left. The size correction (after Kumagai and Oba) uses a static permittivity of 20 to 47 by axis.", "Where Cu has a partly filled d or f shell, its levels are less sure, since r²SCAN misplaces such a shell.", "The remaining notes are on the crystal's structure and ground state.", "In a wide-gap oxide of Ti, V, Nb, Ta, Mo or W, the gap in r²SCAN is typically 0 to 15% below the measured edge of absorption, by our tests."], "caution": "Some of these results are doubtful; see the notes after them.", "values": {"host_band_gap_eV": 4.69, "stable_charges": [3, 2, 1, 0], "further_charges_may_be_stable": true, "transition_levels": [{"charges": "+3/+2", "above_valence_band_eV": 1.34, "below_conduction_band_eV": 3.35}, {"charges": "+2/+1", "above_valence_band_eV": 2.39, "below_conduction_band_eV": 2.3}, {"charges": "+1/0", "above_valence_band_eV": 4.66, "below_conduction_band_eV": 0.03, "kind": "shallow donor"}], "formation_energy_with_fermi_level_at_valence_band_top_eV": {"+3": -5.67, "+2": -4.33, "+1": -1.94, "0": 2.73}, "formation_energy_with_fermi_level_in_mid_gap_eV": 0.36, "growth_for_these_energies": {"favours_the_defect": "most", "chemical_potentials_from_elements_at_0_K_eV": {"Cu": 0.0}, "in_equilibrium_with": ["elemental Cu"]}, "unpaired_electrons": {"+3": 2, "+2": 1, "+1": 0}, "capture_of_a_carrier": {"charge_before": 1, "captures": "hole", "zero_phonon_line_eV": 2.39, "relaxation_energy_eV": 1.06, "mean_phonon_energy_meV": 42, "huang_rhys_factor": 25.5, "classical_barrier_to_nonradiative_capture_eV": 0.42, "emission_peak_if_radiative_eV": 1.33, "emission_width_at_300_K_eV": 0.61}}, "structure": {"cell": {"a": 12.82, "b": 4.867, "c": 5.534, "beta": 103.83}, "sites": [["Ta", "8f", 0.1403, 0.2463, 0.2653], ["O", "4e", 0, 0.1032, 0.25], ["O", "8f", 0.1103, 0.4452, 0.975], ["O", "8f", 0.2049, 0.0707, 0.6276]], "relaxed_in": "r²SCAN", "starting_structure": "a calculated one from the Open Quantum Materials Database"}, "ground_state": {"method": "r²SCAN", "program": "our DFT code", "energy_above_hull_meV_per_atom": 0, "magnetic_order": "none"}, "notes_on_the_results": {"notes": ["Aligned by the mean electrostatic potential, HSE06's valence-band top lies 0.72 eV below r²SCAN's, and its conduction-band bottom 0.33 eV above r²SCAN's, whose gap is 3.64 eV with the supercell's settings. These values leave out spin–orbit coupling, which narrows the ground state's gap by 0.04 eV. Unless it is said below, a deep level stays put while those edges move, so its depth changes by that edge's shift.", "With r²SCAN, VASP also relaxed the states that are stable or nearly so in a larger supercell, of 168 atoms whose images lie 12.8 Å apart, and corrected them likewise. That changed their energies by +0.10 eV at +3, +0.01 eV at +2 and 0.00 eV at +1. The results include those changes, while the structures, the relaxation that follows a capture and any other state's energy are the first cell's. Counting from the valence-band top, the first cell alone gave (+3/+2) at 1.43 eV; (+2/+1) at 2.40 eV; (+1/0) shallow, about 0.03 eV from the conduction-band bottom by a hydrogen-like model.", "The level (+1/0) is shallow: no deeper state of its electron was found by a search that began in PBEsol, and a hydrogen-like model with a calculated band mass of 2 free-electron masses binds it by roughly 0.03 eV.", "At a charge of +1, it has 3 O at 1.90 to 1.93 Å. At a charge of +2, with one unpaired electron and 65% of the atoms' spin on one Cu, it has 5 O at 1.90 to 2.20 Å. At a charge of +3, with two unpaired electrons and 48% of the atoms' spin on one Cu, it has 6 O at 1.93 to 2.13 Å.", "At a charge of +1 the defect can capture a hole from the valence-band top, which frees 2.39 eV. The atoms then move, by 6.3 amu^½ Å in mass-weighted distance, and give 1.06 eV to phonons, so the emission peaks at 1.33 eV. Of that relaxation, 0.30 eV is the correction for the cell's size, mostly for the ions' polarisation beyond it. The motion and its forces are only those within the cell. By the forces that set off that motion, the phonons' mean energy is 42 meV, and so the Huang–Rhys factor is 25. That makes the band 0.50 eV wide at half its height in the cold, and 0.61 eV at 300 K. The two states' parabolas cross 0.42 eV up, which is the classical barrier to capture without light. Any error in HSE06's gap passes into these energies. Stiff modes rule the phonons' mean energy, so the Huang–Rhys factor is a lower bound. This isn't the light of a transition within Cu's own d or f shells, which wasn't calculated. The hole is taken from its band's edge, though by this method it first traps itself in this crystal, by 0.51 eV, which would lower the zero-phonon line by as much. In our tests in GaN, this method's emission peaks were 0.15 to 0.9 eV too low.", "With the Fermi level less than 2.16 eV above the valence-band top its energy is below zero, so it would form until it had pushed the Fermi level back.", "No charge more positive than +3 was calculated, though it may reach one, so a level may be missing, and the formation energy too high. Each charge's spin was chosen at a k-point that splits degenerate levels, and in PBEsol unless another came close there, so a higher one may be the true one. Only its likeliest places were calculated, so a lower one may have been missed. Only the nearest neighbours are listed, so longer bonds may be left out. In such a compound of Ta, HSE06's gap may be too wide as well as too narrow, and the levels' depths err with it. The edges' error also passes into the formation energies of charged states, and of those with a shallow or localised carrier.", "The functionals r²SCAN, HSE06 and DD-RSH-CAM agree that this defect can turn positive (a donor level), and that it is stable at a charge of +3, +2, +1 and 0. A level counts here however deep it is, and needn't dope the crystal. Further charges may be stable in each. Of the levels that can be compared, (+2/+1) differs most: r²SCAN, HSE06 and DD-RSH-CAM put it 51%, 54% and 74% of the way up their gaps, and differ by 23% of the gap. These results aren't independent: each hybrid starts from r²SCAN's structures and spins and tries no other charge, and r²SCAN takes HSE06's band edges.", "Across a series of dopants between the atoms in this crystal, r²SCAN, HSE06 and DD-RSH-CAM mostly agree on the trend of the levels that all three give as values. Among 7 dopants, 13 pairs of those levels have the same charges and lie at least 5% of the gap apart in some functional, and all three put 11 of these pairs in the same order. That leaves out any level that one of them doesn't settle, on which they may agree less. On whether a dopant can turn positive, negative, both or neither anywhere in the gap, they agree for 6 of the 6 whose stable charges all three give."]}, "run_times": {"this_property": ["Our DFT code, r²SCAN single point (14 atoms, 60 k-points): 4 s on 4 vCPUs (AMD EPYC).", "Our DFT code, HSE06 single point with band energies (14 atoms, 36 k-points, bands at 7 k-points): 61 s on 16 vCPUs (AMD EPYC).", "Our DFT code, r²SCAN single point with band energies (14 atoms, 120 k-points, bands at 4 k-points): 8 s on 4 vCPUs (AMD EPYC).", "Our DFT code, r²SCAN DFPT Γ-point phonons, permittivity and Born charges with their ground state (14 atoms, 60 k-points, further k-points of its own for the field's response): 23 s on 16 vCPUs (AMD EPYC).", "pydefect, finite-size charge corrections, 44 runs: 2 to 4 s each on 4 vCPUs, summing to 1.8 min.", "Its runs, timed or not, include those on the perfect crystal, and any on an element, but not those behind its hull of competing phases."]}}